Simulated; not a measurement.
{"formula": "Sc2Co3", "space_group": "Immm", "property": "magnetocrystalline anisotropy and orbital moments", "method": {"name": "r²SCAN with spin–orbit coupling, in the projected form, by second variation, summed by tetrahedra", "program": "dft", "known_error": "On 20 ferromagnetic metals in our tests, given their measured structures and orders, it had the measured easy direction for 16 and the anisotropy constant within a factor of two for 10, but another order can reverse its sign. r²SCAN has no unique form for spins that can tilt. On 60 random magnets with small cells, in the DFT code but with smearing, older PAW data and coarser k-meshes, the spin–orbit part in its multicollinear form, which we trust less, differed from the projected form's by a median of 21%, and had the other sign for 6. In the projected form, second variation came within 10% of self-consistent runs for 56 of the 58 of those that had both."}, "notes": ["The anisotropy is for 0 K, and includes the dipolar energy. We haven't tested the orbital moments against measurements.", "The remaining notes are on the crystal's structure and ground state.", "r²SCAN puts the magnetic metals Cr, Fe and Co too low in energy beside many of their compounds, so one that has been made can seem unstable, most of all where that element is among its competing phases.", "r²SCAN can give a metal moments that are too large, or that the real one lacks, and can choose the wrong order."], "caution": "The crystal's structure or ground state is in some doubt; see the notes after the results.", "values": {"anisotropy_constant_MJ_per_m3": 0.18, "anisotropy_energy_meV_per_magnetic_atom": 0.029, "easy_axis": "c", "hard_axis": "a", "direction_is_clear_of_the_k_point_error": true, "orbital_moments_μB": {"spins along c": {"Sc": -0.007, "Co1": 0.065, "Co2": 0.061}, "spins along b": {"Sc": -0.001, "Co1": 0.071, "Co2": 0.052}}}, "structure": {"cell": {"a": 4.042, "b": 4.742, "c": 8.005}, "sites": [["Sc", "4i", 0, 0, 0.3046], ["Co", "2b", 0, 0.5, 0.5], ["Co", "4g", 0, 0.2595, 0]], "relaxed_in": "r²SCAN", "starting_structure": "a calculated one from the Alexandria database"}, "ground_state": {"method": "r²SCAN", "program": "dft", "energy_above_hull_meV_per_atom": 66, "magnetic_order": "antiferromagnetic", "kind_of_order_is_decided_in_this_method": false}, "notes_on_the_results": {"notes": ["In the calculated order, spins are parallel out to 4.05 Å, and opposed in all of the Co1–Co2 pairs at 4.16 Å and in all of the Co2–Co2 pairs at 4.48 Å. An element's sites are numbered as they come in the structure. The real crystal's pattern can be another.", "Spin–orbit coupling is added to the collinear state by second variation. In r²SCAN the spin moments within atomic spheres are Sc ±0.13, Co1 ±1.77, Co2 ±1.46 μB.", "The easiest direction is c. Spins along b cost 0.0289 meV per magnetic atom more, and along a, the hardest, 0.0488. The barrier between the first two is K = 0.181 MJ/m³, to within about 0.030 from the k-points and how they are summed.", "In meV per magnetic atom, the energy along b less that along c is made of +0.078 from spin–orbit coupling in second variation with smearing, −0.010 from removing the smearing and −0.039 from the dipolar fields between the atoms (without a sample's shape). Half the change in each element's spin–orbit energy is Sc −0.004, Co +0.081. That splits what two elements cause together equally between them, and would add up to the first part if second order were exact.", "Orbital moments are means over a site's atoms, projected on orthogonalised (Löwdin) atomic orbitals, in second variation, and positive where parallel to the atom's spin.", "The dipolar part is summed over the spin density of the run without spin–orbit coupling. It leaves out each atom's field on itself, taking an atom to be all the points that lie nearest to it. With touching spheres as the atoms, it would be −0.040 meV per magnetic atom, in place of −0.039.", "In its projected form, r²SCAN sees the spin density only along the direction that is being tested, so a tilt of the spins away from that direction has no exchange field.", "The finest k-mesh has 2,048 points. The directions' energies are summed on it by tetrahedra, which have no smearing but converge more slowly with the k-mesh. The density, the spin and orbital moments and the elements' shares have a Gaussian smearing of 0.1 eV. The PAW data and the cutoff, of 561 eV, are the defaults of the DFT code.", "The remaining notes are on the crystal's structure and ground state.", "The magnetic order is undecided, since the lowest states are too close to rank with confidence.", "Against the structure on which the magnetic orders were first compared, the lowest one's relaxation strains the crystal by up to 3.6%."]}, "run_times": {"this_property": ["r²SCAN single point (10 atoms, 256 k-points, spin-polarised): 21 s on 4 vCPUs (Intel Xeon).", "NumPy and SciPy, dipolar sum over the spin density: 4 s on 4 vCPUs (Intel Xeon).", "r²SCAN single point with force-theorem magnetic anisotropy, continued from the converged state (10 atoms, 256 k-points, 2,048-point k-mesh for the non-self-consistent bands, spin-polarised): 5.9 min on 4 vCPUs (Intel Xeon).", "Together these used 25 vCPU-minutes."]}}